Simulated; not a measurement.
{"formula": "VCr4Al", "space_group": "P4/mmm", "property": "optical response and colour of a metal", "method": {"name": "r²SCAN", "program": "dft", "known_error": "In our tests on 21 metals, its reflectance near 633 nm missed the measured one by 4 percentage points in the median, but by 19 to 28 in copper, TiN and AuAl₂, and in an earlier test by 38 in VN."}, "notes": ["The spectrum is that of independent particles, without local fields or spin–orbit coupling. The free electrons' damping isn't calculated, but taken as 0.1 eV. The transitions between bands are smeared by 0.1 eV, and their lifetimes, which would smooth peaks and dips, are left out.", "A reflectance is a flat surface's at normal incidence, and the colour is that of its mirror reflection in daylight. They and ε are means over polarisations. The film is free-standing and has that mean ε, and the sunlight is AM1.5G. The sphere is far smaller than the wavelength, and a value for a range is a mean over photon energy.", "These are the figures of the magnetic order that is given, and can change much with that order. The plasma energy and colour can be far off if the moments are false.", "The lowest plasmon is taken as the first energy at which ε₁ rises through zero with an ε₂ under 2, or under 5 if that zero is sharp. The strongest peak of energy loss can lie far higher. Over 8 eV ε₁ often grazes zero, so the plasmon can be many eV wide, and another zero could have counted. Its energy hasn't been tested against measurement.", "The remaining notes are on the crystal's structure and ground state.", "r²SCAN puts the magnetic metals Cr, Fe and Co too low in energy beside many of their compounds, so one that has been made can seem unstable, most of all where that element is among its competing phases.", "r²SCAN can give a metal moments that are too large, or that the real one lacks, and can choose the wrong order.", "r²SCAN's large moments on Cr made several metals' volumes over 5% too large in our tests."], "structure": {"cell": {"a": 2.98, "c": 8.987}, "sites": [["V", "1a", 0, 0, 0], ["Cr", "2g", 0, 0, 0.3234], ["Cr", "2h", 0.5, 0.5, 0.1686], ["Al", "1d", 0.5, 0.5, 0.5]], "relaxed_in": "r²SCAN", "starting_structure": "a calculated one from the Alexandria database"}, "values": {"unscreened_plasma_energy_of_free_electrons_eV": 3.54, "least_unscreened_plasma_energy_over_polarisations_eV": 2.7, "polarisation_of_plasmon_and_onset": "across c", "lowest_plasmon_eV": 16.85, "interband_onset_eV": null, "reflectance_percent": {"450 nm": 53, "550 nm": 51, "633 nm": 53, "650 nm": 53}, "permittivity_at_633_nm": {"ε1": 11, "ε2": 25}, "interband_ε2": {"0.5 eV": 15, "0.75 eV": 7.4, "1 eV": 12, "1.25 eV": 19, "1.5 eV": 24, "2 eV": 24, "3 eV": 25, "5 eV": 11}, "colour_CIELAB": {"L*": 77, "a*": 1, "b*": -2, "C*": 2}, "sunlight_absorbed_by_an_opaque_piece_percent": 48, "daylight_through_a_10_nm_film_percent": 18, "width_of_hyperbolic_range_eV": 0.0, "absorption_of_a_small_sphere_in_water_um2_per_um3": {"400 to 700 nm": 8.2, "700 to 1350 nm": 2.8}, "mean_interband_ε2_from_800_to_2500_nm": 15}, "ground_state": {"method": "r²SCAN", "program": "dft", "energy_above_hull_meV_per_atom": 65, "magnetic_order": "ferrimagnetic"}, "notes_on_the_results": {"notes": ["The free electrons' plasma energy is 3.54 eV (3.9 across c and 2.7 along c). The plasmon is given for light polarised across c, where the crystal conducts best. That polarisation's ε₁ first rises through zero at 0.76 eV, but with an ε₂ of 9.7 that is too damped to count as a plasmon. The lowest zero that is sharp, or has little loss, is the plasmon at 16.85 eV.", "Up to 8 eV, the mean ε₂ of the transitions between bands has local peaks of 28 at 1.8 eV, 25 at 3.1 eV and 6.3 at 7.4 eV. For light polarised across c, the ε₂ of the transitions between bands is already over 1 at 0.3 eV, the lowest energy that is looked at, so no onset is given. A clear window, in which it stays under 1 just above the plasmon, is looked for only where the plasmon lies under 5 eV.", "At 633 nm, depending on the polarisation, it reflects 54% across c and 49% along c, a contrast of 5 points.", "Between 0.5 and 5 eV, a small sphere of it in water absorbs with its most prominent peak at 0.74 eV, where its cross-section for each volume is 5.6 μm² per μm³ and ε is −2.0 + 10i for the polarisation that absorbs most. By 5 eV that cross-section has risen further, to 41. The sphere's plasmon needs ε₁ near −3.5 and a small ε₂.", "From 0.53 eV to 0.75 eV, ε₁ is negative for one polarisation and positive for another, and that is the widest of several such stretches. But to count as hyperbolic it has to be larger in size than ε₂ in both, and no such range is 0.05 eV wide. Within that stretch it comes nearest at 0.64 eV, where ε is −14 + 15i across c and 12 + 11i along c."]}, "run_times": {"this_property": ["r²SCAN single point with independent-particle optics (6 atoms, 1,152 k-points, 89 bands, k·p interpolation between the k-points, spin-polarised): 2.7 min on 4 vCPUs (Intel Xeon)."]}}